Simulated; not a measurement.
{"formula": "Na2AgBiBr6", "space_group": "R3", "property": "refractive index and optical absorption", "method": {"name": "r²SCAN with spin–orbit coupling, by independent particles, with the shift that would give HSE06's gap without the coupling, and without excitons, local fields or phonons", "program": "dft", "known_error": "In our tests it missed 15 measured gaps of compounds of Tl, Pb or Bi by 0.4 eV on average, mostly too low, and eight refractive indices were 4% too high."}, "notes": ["Each transition is smeared by 0.1 eV, which limits how well an onset is placed.", "The remaining notes are on the crystal's structure and ground state.", "r²SCAN+rVV10 puts Cu's and Ag's filled d levels too high, so such a compound's gap is typically 1 to 2 eV too narrow, and can close.", "With spin–orbit coupling a gap in r²SCAN+rVV10 is usually too narrow, so it needn't be nearer the real one than the gap without."], "values": {"refractive_index_at_long_wavelengths": 2.14, "electronic_permittivity": 4.57, "refractive_index_at_589_nm": 2.33, "refractive_index_at_589_nm_by_polarisation": {"across c": 2.32, "along c": 2.36}, "birefringence_at_long_wavelengths": 0.022, "birefringence_at_589_nm": 0.038, "abbe_number": 5.3, "onset_of_direct_absorption_at_1_per_μm_eV": 2.84, "onset_above_band_gap_eV": 0.23, "onset_of_direct_absorption_at_10_per_μm_eV": 2.89, "direct_absorption_at_589_nm_per_μm": 0, "efficiency_of_an_ideal_solar_cell_0.5_μm_thick_by_direct_absorption_percent": 5.9}, "structure": {"cell": {"a": 7.255, "c": 19.633}, "sites": [["Na", "3a", 0, 0, 0], ["Na", "3a", 0, 0, 0.4941], ["Ag", "3a", 0, 0, 0.1945], ["Bi", "3a", 0, 0, 0.6874], ["Br", "9b", 0.0253, 0.6746, 0.2624], ["Br", "9b", 0.0343, 0.3482, 0.7654]], "relaxed_in": "r²SCAN+rVV10", "starting_structure": "a calculated one from the Alexandria database"}, "ground_state": {"method": "r²SCAN+rVV10", "program": "dft", "energy_above_hull_meV_per_atom": 15, "magnetic_order": "none"}, "notes_on_the_results": {"notes": ["Every transition is moved up by 0.63 eV, which without the coupling would make the least direct gap 3.77 eV, as in HSE06. The coupling narrows r²SCAN's least direct gap by 0.93 eV, to 2.22 eV, which the shift makes 2.84 eV. It narrows r²SCAN's band gap by 0.66 eV, and the same change turns the 3.27 eV in HSE06 into 2.61 eV.", "Up to 10 eV, the mean ε₂, smoothed by 0.1 eV, has peaks of 5.2 at 3.1 eV, 5.1 at 4.6 eV and 3.9 at 5.9 eV.", "Sunlight (AM1.5G) offers 5.0 mA/cm² above the band gap of 2.61 eV, of which a film 500 nm thick on a mirror, with no reflection at its front, absorbs 2.8 by direct transitions. With only the radiative loss of a perfect absorber with that gap, a film's efficiency would be 5.9%.", "Without the coupling, by the same functional and shift, absorption would reach 1 per μm at 3.77 eV, which is 0.50 eV above its band gap of 3.27 eV; the index at 589 nm would be 2.19; the Abbe number would be 12.5; a film's efficiency would be 0.3%."]}, "run_times": {"this_property": ["r²SCAN single point, 2 runs (10 atoms): 13 s (50 k-points) and 15 s (5×5×5 k-mesh) on 4 vCPUs (Intel Xeon).", "r²SCAN single point with band energies, 3 runs (10 atoms, 50 k-points): from 15 s (bands at 15 k-points) to 27 s (bands at 42 k-points) on 4 vCPUs (Intel Xeon), summing to 58 s.", "HSE06 single point with band energies (10 atoms, 50 k-points, bands at 3 k-points): 20 s on 16 vCPUs (AMD EPYC).", "r²SCAN+SOC single point with band energies (10 atoms, 50 k-points, with a search for the band edges over many further k-points): 8 s on 16 vCPUs (AMD EPYC).", "r²SCAN+SOC single point with independent-particle optics (10 atoms, 4×4×4 k-mesh, 12×12×12 k-mesh for the optics, 200 bands): 9.8 min on 16 vCPUs (Intel Xeon).", "r²SCAN single point with independent-particle optics (10 atoms, 4×4×4 k-mesh, 12×12×12 k-mesh for the optics, 100 bands): 45 s on 16 vCPUs (AMD EPYC).", "r²SCAN single point with independent-particle optics (10 atoms, 4×4×4 k-mesh, 100 bands, k·p interpolation between the k-points): 71 s on 4 vCPUs (Intel Xeon).", "Together these used 3.1 vCPU-hours."]}}